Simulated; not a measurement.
{"formula": "Ce2N2Te", "space_group": "I4/mmm", "property": "band gap", "method": {"name": "HSE06, without phonons or spin–orbit coupling, but for the values that name the coupling", "program": "dft", "known_error": "In our three tests on gaps that end in an empty f level, HSE06 without spin–orbit coupling lay 0 to 1.1 eV above the measured optical gap."}, "notes": ["The change that spin–orbit coupling makes to the gap is from HSE06 made self-consistent with it.", "Coordinates of k are in the reciprocal axes of the conventional cell."], "structure": {"cell": {"a": 3.998, "c": 12.795}, "sites": [["Ce", "4e", 0, 0, 0.3361], ["N", "4d", 0, 0.5, 0.25], ["Te", "2a", 0, 0, 0]], "relaxed_in": "r²SCAN", "starting_structure": "a calculated one, made by putting other elements into a structure from the Materials Project or the Crystallography Open Database and relaxing it with the learned potential PET-OMat"}, "values": {"band_gap_eV": 1.44, "gap_type": "indirect", "valence_top_at": "Γ", "conduction_bottom_at": "zone-boundary point k = (0, 0, 1)", "least_direct_gap_eV": 1.47, "least_direct_gap_at": "Γ", "band_gap_with_spin_orbit_eV": 1.17, "gap_type_with_spin_orbit": "direct, or nearly so", "least_direct_gap_with_spin_orbit_eV": 1.17}, "ground_state": {"method": "r²SCAN", "program": "dft", "energy_above_hull_meV_per_atom": 0, "band_gap_eV": 0.8, "band_gap_with_spin_orbit_eV": 0.58, "magnetic_order": "none"}, "run_times": {"this_property": ["HSE06 single point with band energies, 2 runs (5 atoms): 10 s (75 k-points, bands at 1 k-point) and 54 s (147 k-points, bands at 6 k-points) on 16 vCPUs (AMD EPYC).", "HSE06+SOC single point with band energies (5 atoms, 75 k-points, bands at 1 k-point): 57 s on 16 vCPUs (AMD EPYC).", "Together these used 32 vCPU-minutes."]}}